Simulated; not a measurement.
{"material": "amorphous Si₆₁Al₃₃B₆ oxide", "family": "silicate glasses and oxynitrides", "design": {"base": "Si", "second": "B", "second_percent": 6, "third": "Al", "third_percent": 33, "fourth": null, "fourth_percent": 0, "nitrogen": 0}, "nominal_atomic_percent": {"Al": 11.76, "B": 2.14, "O": 64.35, "Si": 21.75}, "method": "One cell of this glass, which learned potentials quenched from the melt and DFT then relaxed. One cell's values scatter about the glass's. Springs kept the hot anions from pairing. So fast a quench leaves more disorder than a real glass has, and the composition may really crystallise or unmix. VASP then calculated the cells in r²SCAN+rVV10 at one k-point, without spin. A cell counts as relaxed if no force is over 0.15 eV/Å. A learned potential proposes how the ions follow a strain or a field, and directions in which it slides are pinned. That can leave one cell's modulus a fifth too high. The moduli are Voigt's averages, an upper bound. Neighbours are counted within 1.32 times the cation's usual distance to its three nearest anions, and their means are over the cations. The mean bond length averages each kind of bond's median. The formation energy is from the elements' crystals and molecules, whose runs had their own cutoff and k-meshes, with no correction. The electrons' responses are plain r²SCAN's. The spectrum is of independent electrons on a finer mesh, with the empty bands raised by HSE06's shift. Tauc's line is fitted where α is 30,000 to 200,000 per cm, and no gap is given where it ends well below the cells' lowest transitions. The index is at 633 nm, from ε∞ in a finite field, with that spectrum's dispersion.", "check_against_measurements": {"summary": "Against measurements on dense films and bulk glasses of oxides and oxynitrides, this method's mean error, and its root-mean-square error in a change, were: density 1% low and 5% (45 cases); Young's modulus 18% low and 21% (29 cases); index 1% high and 3% (34 cases); dielectric constant κ 3% low and 37% (76 cases); Tauc gap 13% low and 23% (31 cases, and 1 with no value). Over amorphous materials of all sorts, they were 1% high and 2% for 50 bond lengths, and 1% high and 13% for 53 coordination numbers. No formation energy or thermal conductivity was compared.", "properties": {"density": {"bar": "met", "least_change_taken_as_resolved": "12%"}, "Young's modulus": {"bar": "missed, with an error in a change of 21% (23% among films), against a bar of 11% and 64% for predicting no change", "least_change_taken_as_resolved": "26%"}, "refractive index": {"bar": "missed, with an error in a change of 4.1% among films, against a bar of 3.5% and 19% for predicting no change", "least_change_taken_as_resolved": "7%"}, "dielectric constant κ": {"bar": "missed, with an error in a change of 37% (45% among films), against a bar of 15% and 90% for predicting no change", "least_change_taken_as_resolved": "57%"}, "Tauc gap": {"bar": "missed, with an error in a change of 23%, against a bar of 9% and 39% for predicting no change", "least_change_taken_as_resolved": "26%"}, "mean bond length": {"bar": "missed, with an error in a change of 2.7% among films, against a bar of 2% and 22% for predicting no change", "least_change_taken_as_resolved": "4%"}, "mean coordination number": {"bar": "missed, with an error in a change of 13% (15% among films), against a bar of 10% and 69% for predicting no change", "least_change_taken_as_resolved": "17%"}}}, "atoms_in_the_cell": {"Al": 12, "B": 2, "O": 65, "Si": 22}, "density_g_per_cm3": 2.634, "youngs_modulus_gpa": 102.984, "mean_coordination": 4.028, "mean_bond_length_angstrom": 1.663, "formation_energy_ev_per_atom": -2.987, "static_dielectric_constant": 5.361, "refractive_index": 1.565, "tauc_gap_ev": 6.543, "bulk_modulus_gpa": 65.804, "shear_modulus_gpa": 41.554, "electronic_dielectric_constant": 2.42, "hse06_gap_between_levels_at_gamma_ev": 6.177, "failures": [], "structure_from_the_learned_potential": {"cubic_cell_side_angstrom": 10.821, "positions_angstrom": {"Al": [[6.279, 2.905, 0.586], [8.939, 1.917, 1.6], [10.513, 0.676, 4.452], [10.354, 3.491, 3.232], [4.546, 2.723, 5.79], [3.534, 1.393, 1.188], [3.629, 5.182, 4.818], [2.729, 4.413, 10.621], [4.609, 9.334, 4.771], [9.23, 6.351, 2.7], [3.39, 10.75, 7.16], [7.568, 2.146, 9.261]], "B": [[2.679, 7.172, 10.802], [5.907, 5.27, 6.31]], "O": [[8.646, 10.142, 10.385], [4.1, 10.807, 8.771], [1.427, 7.65, 7.196], [1.659, 0.152, 7.385], [1.398, 8.515, 4.712], [5.681, 6.374, 9.855], [2.613, 8.253, 0.748], [5.054, 1.416, 0.262], [9.756, 1.858, 3.396], [10.436, 7.39, 3.264], [5.925, 9.741, 10.502], [3.793, 3.985, 9.364], [7.987, 0.16, 6.652], [1.891, 5.132, 7.927], [7.734, 7.781, 10.35], [5.567, 4.46, 1.005], [3.193, 6.713, 5.4], [5.581, 8.325, 3.797], [7.293, 0.206, 4.129], [5.17, 4.546, 5.407], [10.458, 0.776, 8.946], [7.874, 2.21, 0.165], [5.503, 7.119, 1.548], [5.515, 2.19, 4.44], [10.215, 1.257, 6.25], [7.302, 2.289, 2.483], [6.79, 6.151, 5.787], [3.3, 1.895, 3.004], [2.953, 3.128, 1.05], [1.219, 3.596, 3.183], [8.525, 2.436, 7.897], [9.29, 6.8, 5.936], [3.64, 10.292, 3.699], [5.672, 5.106, 7.641], [9.826, 4.062, 9.755], [2.014, 7.064, 9.642], [1.373, 0.887, 4.379], [7.979, 5.539, 8.985], [0.512, 9.662, 10.548], [3.401, 9.145, 6.204], [3.541, 1.161, 5.743], [9.387, 4.533, 6.999], [0.954, 9.466, 2.328], [10.48, 6.319, 8.614], [6.595, 0.798, 8.925], [9.866, 3.493, 1.528], [1.098, 4.742, 0.192], [5.597, 10.17, 5.937], [7.721, 8.694, 5.428], [9.542, 4.882, 4.061], [7.62, 6.771, 3.021], [7.291, 9.066, 1.757], [3.482, 6.02, 0.352], [10.041, 9.883, 4.221], [7.259, 7.67, 7.793], [1.039, 2.735, 7.49], [7.977, 2.439, 5.256], [4.981, 2.624, 7.441], [0.638, 4.913, 5.707], [3.558, 4.665, 3.182], [9.665, 5.894, 1.073], [10.156, 0.919, 0.834], [6.304, 3.386, 9.568], [2.587, 0.068, 0.809], [2.895, 3.791, 5.792]], "Si": [[10.336, 4.608, 0.401], [10.156, 10.785, 10.379], [6.523, 7.852, 2.595], [9.429, 5.066, 8.546], [9.878, 5.319, 5.651], [2.928, 0.771, 4.25], [0.489, 1.181, 7.607], [5.133, 3.797, 8.509], [0.236, 8.797, 3.619], [1.228, 6.556, 8.344], [1.649, 9.593, 0.898], [5.197, 5.951, 0.533], [7.77, 7.347, 6.272], [1.592, 4.059, 6.746], [8.574, 1.645, 6.54], [7.105, 6.859, 9.205], [7.419, 9.238, 0.144], [2.689, 3.447, 2.67], [5.367, 0.233, 9.721], [6.999, 1.819, 4.032], [7.143, 10.192, 5.532], [2.3, 7.962, 5.882]]}}, "structure_relaxed_by_dft": {"cubic_cell_side_angstrom": 10.809, "positions_angstrom": {"Al": [[6.301, 2.891, 0.628], [8.947, 1.912, 1.59], [10.498, 0.677, 4.443], [10.343, 3.489, 3.228], [4.538, 2.723, 5.785], [3.534, 1.394, 1.189], [3.632, 5.181, 4.809], [2.725, 4.406, 10.608], [4.596, 9.327, 4.769], [9.212, 6.334, 2.686], [3.381, 10.743, 7.162], [7.555, 2.147, 9.255]], "B": [[2.688, 7.158, 10.797], [5.902, 5.266, 6.314]], "O": [[8.638, 10.134, 10.388], [4.093, 10.797, 8.769], [1.421, 7.651, 7.192], [1.651, 0.152, 7.368], [1.394, 8.502, 4.703], [5.675, 6.376, 9.855], [2.621, 8.242, 0.754], [5.063, 1.408, 0.283], [9.738, 1.857, 3.388], [10.415, 7.374, 3.252], [5.921, 9.721, 10.501], [3.776, 3.976, 9.344], [7.979, 0.173, 6.636], [1.894, 5.133, 7.896], [7.738, 7.768, 10.354], [5.594, 4.456, 1.023], [3.193, 6.708, 5.401], [5.572, 8.313, 3.809], [7.283, 0.219, 4.115], [5.165, 4.541, 5.407], [10.439, 0.776, 8.932], [7.889, 2.202, 0.16], [5.491, 7.121, 1.553], [5.491, 2.194, 4.423], [10.2, 1.271, 6.231], [7.28, 2.295, 2.461], [6.789, 6.146, 5.793], [3.292, 1.896, 2.999], [2.951, 3.123, 1.044], [1.217, 3.594, 3.183], [8.505, 2.446, 7.888], [9.289, 6.799, 5.931], [3.643, 10.287, 3.686], [5.668, 5.098, 7.646], [9.818, 4.037, 9.735], [2.025, 7.044, 9.634], [1.366, 0.888, 4.371], [7.974, 5.531, 8.981], [0.519, 9.641, 10.525], [3.391, 9.148, 6.198], [3.533, 1.159, 5.742], [9.366, 4.528, 6.979], [0.949, 9.455, 2.32], [10.472, 6.303, 8.606], [6.594, 0.79, 8.924], [9.864, 3.487, 1.525], [1.096, 4.743, 0.184], [5.591, 10.168, 5.928], [7.717, 8.693, 5.426], [9.521, 4.878, 4.043], [7.605, 6.752, 3.026], [7.291, 9.055, 1.774], [3.485, 6.001, 0.36], [10.025, 9.871, 4.221], [7.257, 7.67, 7.794], [1.031, 2.735, 7.483], [7.954, 2.456, 5.243], [4.987, 2.613, 7.431], [0.628, 4.89, 5.684], [3.558, 4.668, 3.169], [9.629, 5.885, 1.052], [10.17, 0.912, 0.838], [6.29, 3.374, 9.578], [2.586, 0.074, 0.797], [2.892, 3.775, 5.771]], "Si": [[10.321, 4.601, 0.39], [10.151, 10.769, 10.366], [6.513, 7.841, 2.604], [9.419, 5.05, 8.532], [9.86, 5.315, 5.633], [2.922, 0.773, 4.244], [0.479, 1.181, 7.592], [5.128, 3.785, 8.509], [0.23, 8.782, 3.611], [1.231, 6.552, 8.338], [1.654, 9.58, 0.894], [5.199, 5.941, 0.546], [7.768, 7.347, 6.269], [1.589, 4.052, 6.728], [8.559, 1.661, 6.528], [7.101, 6.852, 9.204], [7.416, 9.226, 0.157], [2.686, 3.45, 2.663], [5.364, 0.23, 9.725], [6.98, 1.832, 4.017], [7.135, 10.189, 5.519], [2.295, 7.957, 5.877]]}}, "run_times": ["melt and quench on the learned potential PET-MAD-S 1.6 (with VASP's single points, to correct its pressure), 6 runs (98 to 101 atoms): 3,897 to 7,786 s each on 4 vCPUs (AMD EPYC, Intel Xeon).", "r²SCAN+rVV10 relaxation in VASP, 6 runs (98 to 101 atoms): 296 to 441 s each on 16 vCPUs (AMD EPYC, Intel Xeon).", "r²SCAN response to a field in VASP, 4 runs (101 atoms): 917 to 1,283 s each on 16 vCPUs (AMD EPYC, Intel Xeon).", "r²SCAN+rVV10 force constants in VASP, 4 runs (101 atoms): 454 to 623 s each on 16 vCPUs (AMD EPYC).", "r²SCAN+rVV10 elastic constants in VASP, 6 runs (98 to 101 atoms): 842 to 1,366 s each on 16 vCPUs (AMD EPYC).", "HSE06 levels in VASP, 4 runs (101 atoms): 135 to 182 s each on 16 vCPUs (AMD EPYC).", "r²SCAN optical spectrum in VASP, 4 runs (101 atoms): 493 to 1,253 s each on 16 vCPUs (AMD EPYC, Intel Xeon).", "r²SCAN response to a field in VASP (again, by damped steps, as the Born charges had missed their sum rule), 2 runs (101 atoms): 2,140 to 3,273 s each on 16 vCPUs (AMD EPYC)."]}